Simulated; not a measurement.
{"material": "amorphous Ti₉₁Al₉ oxide", "nominal_atomic_percent": {"Al": 3.05, "O": 66.16, "Ti": 30.8}, "how_its_cells_were_made": "The learned potential PET-MAD-S 1.6 cooled 6 melts of about 100 atoms (starting temperature 2800 to 3200 K) at 61 to 71 K/ps, with its pressure corrected to DFT's, to 45% of their starting temperature, and then to 300 K in a few ps. VASP, in r²SCAN+rVV10 without spin, then relaxed each glass's atoms and volume at 0 K. Springs kept the hot anions from pairing. So fast a quench leaves more disorder than a real glass has, and the composition may really crystallise or unmix.", "cells": 6, "density": {"method": "The volume that VASP's r²SCAN+rVV10 gave after the learned potential's quench.", "known_error": "It was 4% from the measured density (root mean square) in 45 oxide glasses and dense films.", "g_per_cm3": 3.93}, "thermal_conductivity": {"method": "Calculated by the harmonic theory of Allen and Feldman, in r²SCAN+rVV10 without spin, by our plane-wave PAW DFT code. That relaxed each cell's atoms again at its volume, to 0.003 eV/Å, and found its force constants by perturbation theory, at 500 eV and Γ. They were interpolated to 4×4×4 wavevectors, with the long-ranged forces of the Born charges. A mode's diffusivity sums its couplings to the others by the heat flux, and we gave that sum's delta function a Gaussian's standard deviation of 1.2 to 1.3 meV, which is four spacings of the lower half of the modes. The modes have Bose–Einstein statistics, and the structure is frozen at every temperature. Anharmonicity, the long free paths of sound waves, any electrons' heat and a film's interfaces are left out.", "known_error": "It usually reads low, and it failed its check on films. For about 55 bulk oxide glasses at room temperature, it gave a median 0.8 of the measured value, and 0.65 to 1.1 for eight in ten. About a quarter of those were measured as diffusivities, which we multiplied by our own heat capacities. For 19 oxide and nitride films the median was 0.8 too, but that range was 0.5 to 1.6, and it predicted the changes between one laboratory's films no better than assuming none. In–Zn and In–Ga–Zn oxides read 0.45 to 0.75, and no oxide of Hf or Zr could be checked. Other temperatures are nearly unchecked, and the cold values can be much lower still, as Si₃N₄'s was at 100 K.", "numerical_tests": "In tests on three to fourteen oxide cells each, other k-points, a higher cutoff or HSE06 moved the value at 300 K by under 2%. Twice the atoms moved Al₂O₃'s by 2%, and SiO₂'s by −1 ± 8%. VASP's force constants, with our own sum, agreed within 3% in two cells.", "cautions": ["Some of these results are doubtful; see the notes after them."], "at_300_k_w_per_m_k": 1.27, "its_standard_error_over_the_cells": 0.02, "by_cell_at_300_k_w_per_m_k": {"1": 1.36, "2": 1.24, "3": 1.24, "4": 1.31, "5": 1.23, "6": 1.22}, "thermal_diffusivity_at_300_k_mm2_per_s": 0.47, "by_temperature_w_per_m_k": {"100 K": 0.539, "150 K": 0.814, "200 K": 1.02, "250 K": 1.16, "300 K": 1.27, "400 K": 1.4, "500 K": 1.47, "600 K": 1.52}, "notes_on_the_results": {"cautions": ["In cell 1, some interpolated modes away from Γ are imaginary, and are left out."]}}, "minimum_thermal_conductivity": {"method": "Cahill and Pohl's formula, for comparison, with the speeds of sound from Voigt's averages of VASP's r²SCAN+rVV10 elastic constants. For those a learned potential proposed how the ions follow a strain.", "known_error": "For about 75 oxides and nitrides, the value at 300 K was a median 1.0 times the measured one, and 0.7 to 1.6 for eight in ten. Such cells' Young's moduli average about a fifth under the measured ones, so the speeds are probably a tenth low.", "longitudinal_and_transverse_speeds_km_per_s": [6.69, 3.61], "at_300_k_w_per_m_k": 1.3, "at_high_temperature_w_per_m_k": 1.6}, "thermodynamics": {"method": "Our harmonic sums over the same r²SCAN+rVV10 modes of our DFT code, at constant volume.", "known_error": "They weren't checked against measurements. They leave out anharmonicity, expansion, the glass transition and the configurational entropy.", "heat_capacity_j_per_g_k": {"100 K": 0.233, "150 K": 0.39, "200 K": 0.517, "250 K": 0.614, "300 K": 0.686, "400 K": 0.779, "500 K": 0.833, "600 K": 0.866}, "vibrational_entropy_at_300_k_j_per_k_and_mole_of_atoms": 16.5, "zero_point_energy_mev_per_atom": 76.1}, "vibrations": {"method": "Our sums over the same harmonic r²SCAN+rVV10 modes and Allen–Feldman diffusivities of our DFT code, with the cells pooled. A participation ratio is 1 where all atoms share a mode's energy equally.", "known_error": "They weren't checked against measurements. In four cells of various glasses, VASP's wavenumbers agreed within about 5 cm⁻¹ (root mean square). So small a cell describes the lowest band poorly, and overstates a localised mode's participation ratio.", "columns": ["per cent of the modes", "their mean diffusivity in mm²/s", "per cent of the conductivity at 300 K", "their mean participation ratio at Γ", "per cent of the infrared intensity at Γ, by the Born charges of every cell"], "by_wavenumber_per_cm": {"0 to 100": [4.1, 0.932, 11.3, 0.35, 0.8], "100 to 200": [14.6, 0.575, 23.8, 0.43, 5.1], "200 to 300": [17.6, 0.506, 23.4, 0.47, 15.3], "300 to 400": [16.0, 0.435, 16.4, 0.49, 19.8], "400 to 500": [15.3, 0.372, 11.6, 0.45, 24.2], "500 to 600": [12.7, 0.319, 6.9, 0.42, 17.2], "600 to 700": [8.0, 0.273, 3.1, 0.33, 8.7], "700 to 800": [5.6, 0.326, 2.0, 0.3, 4.6], "800 to 900": [4.8, 0.311, 1.3, 0.21, 3.1], "900 to 1000": [1.2, 0.252, 0.2, 0.08, 1.1], "1000 to 1100": [0.1, 0.073, 0.0, 0.02, 0.2]}}, "dielectric_response": {"method": "Perturbation theory in r²SCAN+rVV10 by our DFT code, on a shifted 2×2×2 mesh, with the ions' part from the harmonic modes at Γ. One soft mode can dominate that part in a cell, so these are medians over every cell.", "known_error": "These weren't themselves checked against measurements. In 356 oxide cells both constants were a median 2% above those of a method in VASP, whose static constant erred by about 25% against measured oxides. That one was 1.6 to 1.8 times too high for five of nine films with much La or Zr, and only 0.4 to 0.6 of the four highest measured constants, those of Nb₂O₅, SrTa₂O₆, LaLuO₃ and a bismuth borate.", "electronic_dielectric_constant": 5.54, "static_dielectric_constant": 30.6, "mean_born_charges_e": {"Al": 3.34, "O": -2.63, "Ti": 5.32}}, "run_times": ["r²SCAN+rVV10 relaxation, perturbation theory with a field and Allen–Feldman sums in our DFT code, 6 runs (98 to 103 atoms): 394 to 569 s each on 16 vCPUs (AMD EPYC)."]}